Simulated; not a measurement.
{"series": "Ni(CH2CHCH2)(Cp)* → Ni(Cp)* + CH2CHCH2* (Cp is cyclopentadienyl, C5H5), on the clean faces of conductors", "what_changes": "the face", "about": "These values are gathered from the members' own records, and the series may have further members that aren't given here. A pair of members is compared in the methods that have both. The methods disagree on it if two put it in opposite orders, each by more than any stated margin, and it's otherwise too close to tell if one is within that margin. Signs are counted likewise. A percentage is null where the mean size is within the margin. Agreement between methods doesn't show that they're right.", "quantities": [{"quantity": "the reaction's energy, in eV", "methods_and_checks": ["Plane-wave PAW DFT. rev-vdW-DF2 made the structures and vibrations, from starts that learned potentials proposed, and r²SCAN+rVV10, optB88-vdW and RPBE are single points on those structures. optB88-vdW is close kin to rev-vdW-DF2, so their agreement shows little, and RPBE has no dispersion, so it binds large fragments too weakly. A star marks what is adsorbed. Each fragment is alone in its cell on a clean face, where a film that grows is crowded and rough. Energies are electronic, with no zero-point energy unless they say so. Against 9 binding energies of H, O and small molecules on Ru, Rh and Ir, derived from measurements, the mean absolute error was 0.33 eV (29% of the mean size) in rev-vdW-DF2, 0.49 (43%) in r²SCAN+rVV10, 0.33 (29%) in optB88-vdW and 0.29 (25%) in RPBE. In rev-vdW-DF2, all of them were too strong. RPBE's error is mostly that of NH₃ and two alkanes, which it binds too weakly or not at all. In rev-vdW-DF2, 7 differences between them of over 0.2 eV (0.61 on average) were 25% off, and 100% had the right sign. So rev-vdW-DF2 missed our pass mark (0.2 eV and 25%, with differences under 50% off and 85% right in sign). Trends between faces are barely tested. No measured case had a halogen, a precursor or a large ligand, or was on Mo or a compound. In all 26 whole reactions that were checked against tabulated enthalpies (of metal halides, carbonyls and RuO₄), all four methods put the way from the gaseous precursor to the film too far uphill, by a mean 1.6 to 1.9 eV a molecule (47% to 57% of the mean size). Their spread doesn't show this error, and how it's shared among the steps is unknown."], "members": [{"member": "Ni(111)", "note": "Ni(CH2CHCH2)(Cp)* is taken as it lands from the gas, with no full bond from its Ni to the slab. A form with one may be much lower, and may be the one in which it lands on another face.", "rev-vdW-DF2": -1.52, "r²SCAN+rVV10": -1.71, "optB88-vdW": -1.51, "RPBE": -1.36}, {"member": "NiAl(100)", "rev-vdW-DF2": -1.28, "r²SCAN+rVV10": -1.33, "optB88-vdW": -1.28, "RPBE": -1.71}, {"member": "NiAl(110)", "note": "Ni(CH2CHCH2)(Cp)* is taken as it lands from the gas, with no full bond from its Ni to the slab. A form with one may be much lower, and may be the one in which it lands on another face.", "rev-vdW-DF2": -1.36, "r²SCAN+rVV10": -1.49, "optB88-vdW": -1.3, "RPBE": -0.71}, {"member": "NiSi(010)", "rev-vdW-DF2": -1.55, "r²SCAN+rVV10": -1.79, "optB88-vdW": -1.48, "RPBE": -1.71}, {"member": "NiSi(111)", "rev-vdW-DF2": -2.65, "r²SCAN+rVV10": -2.92, "optB88-vdW": -2.53, "RPBE": -2.44}, {"member": "NiSi₂(111)", "rev-vdW-DF2": -1.27, "r²SCAN+rVV10": -1.28, "optB88-vdW": -1.19, "RPBE": -1.08}, {"member": "Ni₂Al₃(10-11)", "note": "Ni(CH2CHCH2)(Cp)* is taken as it lands from the gas, with no full bond from its Ni to the slab. A form with one may be much lower, and may be the one in which it lands on another face.", "rev-vdW-DF2": -3.51, "r²SCAN+rVV10": -3.61, "optB88-vdW": -3.54, "RPBE": -3.1}, {"member": "δ-Ni₂Si(100)", "note": "Ni(CH2CHCH2)(Cp)* has a ring that lies on the slab, and holds its Ni by only one carbon, so it's well on the way to splitting.", "rev-vdW-DF2": -0.4, "r²SCAN+rVV10": -0.34, "optB88-vdW": -0.49, "RPBE": -0.64}]}, {"quantity": "the barrier, as the rise from the reactants to the highest of them, the top and the products, in eV"}]}